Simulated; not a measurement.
{"formula": "Mn2Au3", "space_group": "C2/m", "property": "Bader charges", "method": {"name": "r²SCAN, with Bader's analysis of the density", "program": "our DFT code", "known_error": "In our tests on over 100 crystals, our DFT code's and VASP's mean charges of an element differed by 0.01 e in the median, and by about 0.3 e at most, in perchlorates, where our DFT code's match a calculation with all the electrons."}, "notes": ["A Bader charge is not an oxidation state: in a salt it's usually smaller, and in an alloy it also counts how the atoms share the space.", "Our own script averages the atoms' charges, and gives any maximum of the density on a bond between two like atoms of a non-metal or metalloid to those atoms.", "Electrons between the atoms, as in an electride, count as an atom's unless the density has a maximum there.", "The values leave out spin–orbit coupling.", "The remaining notes are on the crystal's structure and ground state.", "r²SCAN can give a metal moments that are too large, or that the real one lacks, and can choose the wrong order.", "r²SCAN's large moments on Mn made several metals' volumes over 5% too large in our tests."], "caution": "The crystal's structure or ground state is in some doubt; see the notes after the results.", "structure": {"cell": {"a": 9.04, "b": 3.937, "c": 6.364, "beta": 133.37}, "sites": [["Mn", "4i", 0.4061, 0, 0.2041], ["Au", "2a", 0, 0, 0], ["Au", "4i", 0.199, 0, 0.6126]], "relaxed_in": "r²SCAN", "starting_structure": "a calculated one from the Alexandria database"}, "values": {"mean_charges_e": {"Mn": 0.93, "Au": -0.62}, "mean_basin_volumes_Å3": {"Mn": 11.5, "Au": 19.8}}, "ground_state": {"method": "r²SCAN", "program": "our DFT code", "energy_above_hull_meV_per_atom": 11, "magnetic_order": "antiferromagnetic"}, "notes_on_the_results": {"notes": ["The remaining notes are on the crystal's structure and ground state.", "The crystal lies 11 meV per atom above another structure of this formula, one from Alexandria in space group I4/mmm."]}, "run_times": {"this_property": ["Our DFT code, r²SCAN single point with Bader charges (5 atoms, 1,176 k-points, spin-polarised): 53 s on 16 vCPUs (Intel Xeon)."]}}